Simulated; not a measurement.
{"formula": "Ag3TiF7", "space_group": "R3m", "property": "spin–orbit splittings at the band edges", "method": {"name": "r²SCAN with spin–orbit coupling", "program": "dft", "known_error": "In our tests on 11 semiconductors with no atom heavier than tellurium, r²SCAN's split-off energies were typically 5% under the measured ones (in Carrier and Wei, arXiv:cond-mat/0403409), while its gaps are usually too narrow, and its spin splittings have had only one test against measurement (Sakano et al., arXiv:1205.3005)."}, "notes": ["The bands, and so the gap, were made self-consistent with spin–orbit coupling, with no atom moved.", "Coordinates of k are in the reciprocal axes of the conventional cell.", "The remaining notes are on the crystal's structure and ground state.", "r²SCAN puts Cu's and Ag's filled d levels too high, so such a compound's gap is typically 1 to 2 eV too narrow, and can close."], "values": {"r²SCAN_gap_without_the_coupling_eV": 1.96, "r²SCAN_gap_with_the_coupling_eV": 1.89, "valence_top_at": "near k = (0.47, 0, 0.46)", "conduction_bottom_at": "Γ", "valence_spin_splitting_meV": 4, "valence_spin_splitting_coefficient_α_eV_Å": "under 0.05", "conduction_spin_splitting_meV": 0, "conduction_spin_splitting_coefficient_α_eV_Å": "under 0.05"}, "structure": {"cell": {"a": 7.198, "c": 9.718}, "sites": [["Ag", "9b", 0.1387, 0.8613, 0], ["Ti", "3a", 0, 0, 0.6222], ["F", "3a", 0, 0, 0.4251], ["F", "9b", 0.1188, 0.8812, 0.7574], ["F", "9b", 0.1834, 0.8166, 0.2424]], "relaxed_in": "r²SCAN", "starting_structure": "a calculated one from the Alexandria database"}, "ground_state": {"method": "r²SCAN", "program": "dft", "energy_above_hull_meV_per_atom": 31, "magnetic_order": "none"}, "notes_on_the_results": {"notes": ["Without the coupling, neither edge is a threefold level that lies clear of the other bands, so no split-off energy is given.", "Spins at the valence edge: the band's two branches lie 3.6 meV apart. The edge lies 0.041 Å⁻¹ from the zone-boundary point k = (0.5, 0, 0.5), where time reversal makes them meet, and 1.0 meV higher than the band there. Near that point they have no splitting that is linear in k, or one with a coefficient under 0.05 eV Å. The fit gives about 0.043, which is too small to be resolved here.", "Spins at the conduction edge: the band's two branches lie within 1 meV of each other. Near Γ they have no splitting that is linear in k, or one with a coefficient under 0.05 eV Å."]}, "run_times": {"this_property": ["r²SCAN+SOC single point with band energies (11 atoms, 80 k-points, with a search for the band edges over many further k-points): 21 s on 16 vCPUs (AMD EPYC)."]}}